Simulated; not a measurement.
{"formula": "Pb4(BO3)2(SO4)", "space_group": "P2_1/c", "property": "refractive index and optical absorption", "method": {"name": "r²SCAN by independent particles, moved to HSE06's gap, without excitons, local fields, phonons or spin–orbit coupling", "program": "dft", "known_error": "In our tests on 54 crystals with direct gaps over 1.2 eV, it missed the refractive index measured below the gap by 3% on average, while Abbe numbers were about a quarter too high, and absorption near the edge was often only half the measured."}, "notes": ["If p, d or f levels of Pb form a band edge, spin–orbit coupling mixes them, which can brighten a weak or forbidden transition, though not one that parity forbids, and can shrink the spread between polarisations.", "The onsets share the error of HSE06's gap. In our tests on 56 compounds of Tl, Pb or Bi, HSE06 without spin–orbit coupling missed the measured gap by 0.5 eV on average, and was usually too wide.", "The remaining notes are on the crystal's structure and ground state.", "The gap in r²SCAN is typically 20 to 30% too narrow, by our tests.", "With spin–orbit coupling a gap in r²SCAN is usually too narrow, so it needn't be nearer the real one than the gap without."], "caution": "Some of these results are doubtful; see the notes after them.", "values": {"refractive_index_at_long_wavelengths": 1.98, "electronic_permittivity": 3.92, "refractive_index_at_589_nm": 2.03, "refractive_index_at_589_nm_by_polarisation": {"nearly perpendicular to the bc plane": 2.0, "along b": 2.02, "at 6° from c": 2.07}, "birefringence_at_long_wavelengths": 0.059, "birefringence_at_589_nm": 0.071, "abbe_number": 28, "onset_of_direct_absorption_at_1_per_μm_eV": 4.51, "onset_above_band_gap_eV": 0.3, "onset_of_direct_absorption_at_10_per_μm_eV": 5.02, "direct_absorption_at_589_nm_per_μm": 0, "efficiency_of_an_ideal_solar_cell_0.5_μm_thick_by_direct_absorption_percent": 0.0}, "structure": {"cell": {"a": 6.983, "b": 15.913, "c": 9.572, "beta": 109.64}, "sites": [["Pb", "4e", 0.0023, 0.1816, 0.4241], ["Pb", "4e", 0.138, 0.062, 0.7944], ["Pb", "4e", 0.35, 0.0682, 0.2014], ["Pb", "4e", 0.4535, 0.6718, 0.9118], ["B", "4e", 0.2044, 0.2447, 0.2267], ["B", "4e", 0.267, 0.5025, 1.0003], ["S", "4e", 0.289, 0.6326, 0.5109], ["O", "4e", 0.0594, 0.2015, 0.7439], ["O", "4e", 0.0925, 0.5961, 0.5051], ["O", "4e", 0.1819, 0.5095, 0.8475], ["O", "4e", 0.2316, 0.0676, 0.5736], ["O", "4e", 0.257, 0.2445, 0.1014], ["O", "4e", 0.2835, 0.1828, 0.3337], ["O", "4e", 0.2983, 0.7236, 0.5514], ["O", "4e", 0.3173, 0.624, 0.3649], ["O", "4e", 0.3904, 0.5667, 0.0764], ["O", "4e", 0.4569, 0.5898, 0.6287]], "relaxed_in": "r²SCAN", "starting_structure": "a measured one from the Crystallography Open Database"}, "ground_state": {"method": "r²SCAN", "program": "dft", "energy_above_hull_meV_per_atom": 2, "magnetic_order": "none"}, "notes_on_the_results": {"notes": ["Every transition is moved up by 0.77 eV, which makes the least direct gap 4.39 eV, as in HSE06. The band gap in HSE06 is 4.21 eV, and without phonons nothing is absorbed between the two.", "The transition across r²SCAN's least direct gap, at Γ, is forbidden or nearly so: its Kane energy 2|p|²/m is under 0.01 eV. The first transition at that point whose mean Kane energy is 1 eV or more lies 0.13 eV higher.", "Some polarisation reaches 1 per μm at 4.48 eV, and at 4.97 eV all of them do, a spread of 0.49 eV. The first polarisation lies nearly perpendicular to the ab plane and the last along a, 84° apart.", "Up to 11 eV, the mean ε₂, smoothed by 0.1 eV, has a peak of 5.4 at 7.3 eV.", "Spin–orbit coupling, which is left out, narrows the least direct gap by 0.26 eV, and may move the onsets by as much.", "The remaining notes are on the crystal's structure and ground state.", "The ground state's band edges weren't searched for again with spin–orbit coupling, so its gap with that may be too wide."]}, "run_times": {"this_property": ["HSE06 single point with band energies (68 atoms, 6 k-points, bands at 6 k-points): 1.8 min on 32 vCPUs (AMD EPYC).", "r²SCAN single point with independent-particle optics, 2 runs (68 atoms, 24 k-points): 44 s (1 k-point for the optics, 119 empty bands) and 19 min (209 empty bands, k·p interpolation between the k-points) on 16 vCPUs (AMD EPYC).", "Together these used 6.3 vCPU-hours."]}}